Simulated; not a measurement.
{"material": "amorphous Ba₀.₅Ta₀.₅O₁.₂₇N₀.₃₂ on 4H-SiC", "family": "amorphous insulators on GaN and silicon carbide", "design": {"channel": "4H-SiC", "host": "Ba", "guest": "Ta", "share": 0.5, "nitrogen": 0.2}, "what": "one cell of amorphous Ba₀.₅Ta₀.₅O₁.₂₇N₀.₃₂", "formula": "Ba18Ta18N12O45", "method": "Quenched from the melt with the learned potential PET-MAD, which also gave the vibrations, and relaxed with its cell in r²SCAN (our DFT code). The gap with vibrations is from one snapshot, so its difference from the gap at rest is noisy. A gap is at Γ. It passes over one filled level for every 20 anions, and up to as many empty ones that are spread over fewer than ten atoms. The optical permittivity is from r²SCAN in VASP.", "check_against_measurements": {"summary": "Barriers for holes were compared with 18 photoemission values from three groups, mostly of simple oxides on GaN. A change of insulator within one group's values was 0.63 eV off, against 1.03 eV for predicting no change, but among the metal oxides alone it was hardly better than predicting no change. Barriers for electrons failed the same check (1.6 eV off, no better than no change), and oxynitrides, the interface's own dipole and the other properties are unchecked.", "properties": {"barrier for holes": {"bar": "missed, with an error in a change of 0.63 eV, where 0.5 was allowed and predicting no change gives 1.03", "least_change_taken_as_resolved": "0.65 eV"}}, "failed": {"barrier for electrons": "an error in a change of 1.63 eV, against a bar of 0.50 and 1.60 for predicting no change"}}, "known_limit": "Against 12 measured cases on GaN and SiC, ten of this method's conduction edges were within about 0.8 eV, as often high as low. MgO's was about 3 eV too low, and that of an oxide of Al and Ti 1.5 eV too high. So a change in the barrier for electrons between insulators was no better than predicting none.", "caveats": ["By our own rule, a cell is partly crystallised if its cations' strongest Bragg peak is over half a perfect crystal's. Glassy ones have 0.15 to 0.4 of it, and some lie between.", "The hybrid's gaps of these glasses can miss those of real films by about 2 eV either way. Silica's is 9.9 eV against a measured 8.9 (Afanas'ev and Stesmans, 2000), and MgO's barriers on GaN are 2.3 eV for holes and 0.1 for electrons, against a measured 1.2 and 2.8 (Supardan and colleagues, 2019)."], "quench_ps": 13.8, "partly_crystallised": false, "density_g_cm3": 6.179, "optical_permittivity_zz": 3.522, "gap_ev": {"r2scan": 3.18, "hse06": 4.057, "dielectric_dependent_pbe0": 5.09, "dielectric_dependent_pbe0_with_vibrations": 4.903}, "cations": {"Ba": {"anions_around": 6.0, "median_bond_angstrom": 2.753}, "Ta": {"anions_around": 4.667, "median_bond_angstrom": 1.917}}, "largest_force_left_ev_angstrom": 0.053, "structure_from_learned_potential": {"lattice_angstrom": [[12.073, 0.0, 0.0], [0.0, 12.073, 0.0], [0.0, 0.0, 12.073]], "sites_fractional": [["O", 0.9699, 0.8069, 0.3639], ["Ba", 0.5177, 0.7442, 0.7814], ["Ta", 0.759, 0.4983, 0.1997], ["O", 0.5289, 0.5093, 0.7843], ["O", 0.6754, 0.7861, 0.9471], ["Ta", 0.2124, 0.6464, 0.0145], ["N", 0.9581, 0.1302, 0.6372], ["O", 0.7712, 0.5898, 0.531], ["Ba", 0.3211, 0.2729, 0.5007], ["Ta", 0.4886, 0.358, 0.8013], ["Ta", 0.5627, 0.3581, 0.2742], ["Ta", 0.105, 0.493, 0.5583], ["O", 0.568, 0.0387, 0.0365], ["N", 0.0498, 0.0151, 0.2117], ["O", 0.5068, 0.1314, 0.5989], ["Ba", 0.5752, 0.5029, 0.5643], ["Ta", 0.7924, 0.8153, 0.8521], ["Ba", 0.0854, 0.7526, 0.7471], ["O", 0.1497, 0.2005, 0.3762], ["O", 0.4892, 0.669, 0.4594], ["O", 0.4266, 0.408, 0.2115], ["O", 0.0908, 0.6621, 0.534], ["O", 0.7539, 0.1782, 0.7879], ["Ba", 0.0019, 0.1008, 0.9814], ["O", 0.4414, 0.8623, 0.9565], ["Ta", 0.0975, 0.7301, 0.3933], ["Ta", 0.224, 0.0563, 0.8034], ["Ba", 0.2688, 0.8782, 0.1766], ["O", 0.3389, 0.6432, 0.1028], ["N", 0.988, 0.4456, 0.4679], ["Ta", 0.8325, 0.4802, 0.4457], ["N", 0.5271, 0.1943, 0.8618], ["Ba", 0.7912, 0.7955, 0.4968], ["Ba", 0.6133, 0.8487, 0.1505], ["O", 0.7875, 0.3651, 0.5755], ["Ba", 0.0633, 0.425, 0.2345], ["N", 0.1396, 0.1884, 0.8141], ["N", 0.9374, 0.3319, 0.7807], ["Ba", 0.6876, 0.2181, 0.0352], ["O", 0.5777, 0.2098, 0.2461], ["O", 0.6087, 0.2996, 0.6869], ["O", 0.821, 0.8971, 0.1799], ["O", 0.4599, 0.8347, 0.6007], ["Ta", 0.6011, 0.1357, 0.7348], ["Ta", 0.8582, 0.0162, 0.692], ["O", 0.8836, 0.462, 0.1139], ["O", 0.4104, 0.3902, 0.934], ["N", 0.1387, 0.2448, 0.1224], ["O", 0.3728, 0.3462, 0.7065], ["O", 0.8508, 0.135, 0.138], ["Ta", 0.0414, 0.2458, 0.7023], ["O", 0.7285, 0.7798, 0.7185], ["Ta", 0.4765, 0.0054, 0.9184], ["Ba", 0.0693, 0.0129, 0.476], ["O", 0.7372, 0.4259, 0.8322], ["O", 0.298, 0.0827, 0.2074], ["O", 0.4284, 0.7987, 0.2837], ["N", 0.6418, 0.4121, 0.1327], ["O", 0.2367, 0.4823, 0.4757], ["O", 0.5038, 0.3629, 0.4238], ["O", 0.2536, 0.6477, 0.867], ["Ba", 0.5259, 0.5535, 0.0242], ["Ta", 0.4842, 0.8216, 0.4257], ["O", 0.4219, 0.9773, 0.4561], ["O", 0.131, 0.6405, 0.2726], ["Ba", 0.3538, 0.5796, 0.3175], ["Ba", 0.9214, 0.5085, 0.9102], ["Ba", 0.2138, 0.422, 0.8369], ["N", 0.7181, 0.4128, 0.3457], ["Ba", 0.9346, 0.7247, 0.1481], ["O", 0.129, 0.7699, 0.0478], ["O", 0.9327, 0.9009, 0.6208], ["O", 0.0831, 0.5352, 0.7111], ["Ta", 0.4272, 0.99, 0.6126], ["O", 0.8596, 0.0519, 0.3819], ["O", 0.1271, 0.9507, 0.8459], ["Ta", 0.8923, 0.0228, 0.2343], ["O", 0.7074, 0.6376, 0.1544], ["O", 0.9113, 0.7198, 0.8852], ["N", 0.5245, 0.9863, 0.7639], ["O", 0.3286, 0.0686, 0.924], ["N", 0.2786, 0.0245, 0.656], ["Ba", 0.6898, 0.1738, 0.4478], ["O", 0.6242, 0.8618, 0.3881], ["N", 0.8495, 0.9662, 0.8436], ["Ba", 0.3728, 0.2385, 0.0821], ["O", 0.8714, 0.5694, 0.3158], ["O", 0.2025, 0.838, 0.3987], ["Ta", 0.7834, 0.3268, 0.7295], ["O", 0.1373, 0.3368, 0.6177], ["O", 0.1215, 0.5218, 0.0261], ["Ta", 0.1563, 0.1394, 0.2325], ["O", 0.7176, 0.0404, 0.6258]]}, "structure_after_r2scan": {"lattice_angstrom": [[12.498, 0.145, -0.02], [0.145, 12.323, 0.04], [-0.02, 0.04, 11.547]], "sites_fractional": [["O", 0.9836, 0.8088, 0.3494], ["Ba", 0.5428, 0.7631, 0.7849], ["Ta", 0.7469, 0.5123, 0.2005], ["O", 0.5263, 0.4922, 0.8031], ["O", 0.6943, 0.809, 0.9457], ["Ta", 0.1984, 0.635, 0.0294], ["N", 0.971, 0.1186, 0.6342], ["O", 0.7734, 0.5788, 0.5614], ["Ba", 0.3144, 0.2788, 0.4983], ["Ta", 0.478, 0.3485, 0.8065], ["Ta", 0.5607, 0.3738, 0.2781], ["Ta", 0.0926, 0.4897, 0.5569], ["O", 0.5606, 0.0486, 0.0496], ["N", 0.0477, 0.019, 0.2015], ["O", 0.5179, 0.135, 0.5893], ["Ba", 0.5779, 0.5023, 0.5796], ["Ta", 0.8073, 0.8242, 0.8463], ["Ba", 0.0959, 0.748, 0.7592], ["O", 0.1482, 0.1898, 0.3798], ["O", 0.4904, 0.6714, 0.4779], ["O", 0.4318, 0.4222, 0.2007], ["O", 0.0819, 0.6563, 0.5288], ["O", 0.743, 0.1848, 0.8126], ["Ba", 0.9939, 0.1055, 0.9701], ["O", 0.4541, 0.8726, 0.9603], ["Ta", 0.0998, 0.7201, 0.3804], ["Ta", 0.2303, 0.0608, 0.7992], ["Ba", 0.2828, 0.8735, 0.1581], ["O", 0.3228, 0.642, 0.1185], ["N", 0.977, 0.4457, 0.4651], ["Ta", 0.8242, 0.481, 0.4558], ["N", 0.5202, 0.1913, 0.8646], ["Ba", 0.8069, 0.7734, 0.4798], ["Ba", 0.6194, 0.8539, 0.1526], ["O", 0.791, 0.3484, 0.5709], ["Ba", 0.0564, 0.4169, 0.232], ["N", 0.1394, 0.1867, 0.8117], ["N", 0.9328, 0.3124, 0.788], ["Ba", 0.6834, 0.2196, 0.0423], ["O", 0.5701, 0.2262, 0.2567], ["O", 0.6087, 0.2999, 0.6912], ["O", 0.8267, 0.8937, 0.1778], ["O", 0.4558, 0.8449, 0.608], ["Ta", 0.6062, 0.1398, 0.7336], ["Ta", 0.8683, 0.0115, 0.6762], ["O", 0.8729, 0.4867, 0.1155], ["O", 0.396, 0.3757, 0.9405], ["N", 0.1406, 0.2441, 0.1182], ["O", 0.3684, 0.3469, 0.7021], ["O", 0.8432, 0.1308, 0.144], ["Ta", 0.0387, 0.2407, 0.6983], ["O", 0.741, 0.7963, 0.7079], ["Ta", 0.4789, 0.017, 0.9207], ["Ba", 0.0823, 0.998, 0.4725], ["O", 0.7467, 0.4364, 0.8169], ["O", 0.2904, 0.0734, 0.2057], ["O", 0.4386, 0.7974, 0.2824], ["N", 0.6415, 0.4194, 0.1322], ["O", 0.2161, 0.4785, 0.4642], ["O", 0.4854, 0.3979, 0.4233], ["O", 0.2464, 0.629, 0.879], ["Ba", 0.4982, 0.5465, 0.0284], ["Ta", 0.4918, 0.8187, 0.4309], ["O", 0.438, 0.9776, 0.4451], ["O", 0.1174, 0.6293, 0.2536], ["Ba", 0.3559, 0.5804, 0.336], ["Ba", 0.922, 0.5097, 0.8932], ["Ba", 0.2065, 0.4085, 0.8477], ["N", 0.7064, 0.4236, 0.3544], ["Ba", 0.9307, 0.7192, 0.1352], ["O", 0.1224, 0.7644, 0.0371], ["O", 0.9348, 0.8951, 0.6028], ["O", 0.0745, 0.5301, 0.717], ["Ta", 0.4365, 0.0009, 0.6066], ["O", 0.8675, 0.0437, 0.3875], ["O", 0.1428, 0.9493, 0.8284], ["Ta", 0.8961, 0.0154, 0.233], ["O", 0.6866, 0.6451, 0.1571], ["O", 0.9167, 0.7219, 0.883], ["N", 0.5344, 0.9937, 0.7623], ["O", 0.3305, 0.0673, 0.9264], ["N", 0.2937, 0.0445, 0.6479], ["Ba", 0.7079, 0.177, 0.4373], ["O", 0.6307, 0.847, 0.3967], ["N", 0.8668, 0.9686, 0.8361], ["Ba", 0.3789, 0.2304, 0.1001], ["O", 0.8442, 0.5854, 0.3309], ["O", 0.2115, 0.8126, 0.3853], ["Ta", 0.7828, 0.3193, 0.7336], ["O", 0.129, 0.3365, 0.6152], ["O", 0.1087, 0.5143, 0.0303], ["Ta", 0.1537, 0.1344, 0.228], ["O", 0.728, 0.0616, 0.6283]]}, "run_times": ["r²SCAN and HSE06 on the channel's crystal in our DFT code (8 atoms): 8 s on 16 vCPUs (Intel Xeon).", "melt, quench and vibrations of the glass with PET-MAD, 6 runs (93 atoms): 773 to 3,819 s each on 4 vCPUs (AMD EPYC, Intel Xeon).", "r²SCAN relaxation of the glass in our DFT code, 6 runs (93 atoms): 289 to 1,192 s each on 16 vCPUs (Intel Xeon).", "levels of the glass in our DFT code, once with HSE06 and twice with dielectric-dependent PBE0, 6 runs (93 atoms): 392 to 737 s each on 16 vCPUs (Intel Xeon).", "melt and quench of the insulator on the channel with PET-MAD, 10 runs (267 atoms): 1,171 to 1,638 s each on 16 vCPUs (AMD EPYC).", "r²SCAN relaxation of the stack in our DFT code, 10 runs (363 atoms): 217 to 881 s each on 16 vCPUs (Intel Xeon)."]}